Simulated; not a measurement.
{"formula": "C6H5ClN2O2", "space_group": "P-1", "property": "relaxed structure and formation energy", "method": {"name": "r²SCAN+rVV10", "program": "dft", "known_error": "On molecular and organic crystals with hydrogen in our tests, none with a Hubbard U, it put 14 formation energies 0.1 eV per atom below their measured enthalpies, and made volumes 5% too small, on average. Its competing phases and elements may have used any of our builds. Put on one zero, their energies agreed within 0.13 meV per atom in nine of ten, but about one magnetic run in fifty ended in another state."}, "notes": ["The hull is built from a list of measured and predicted phases of these elements, in the same method. Most of those were relaxed by a learned potential and then loosely by DFT, which in a few left the potential's cell as it was.", "The formation energy leaves out zero-point energy, which matters with so much hydrogen, and in our tests those of compounds rich in N–H bonds lay 0.06 to 0.19 eV per atom below their measured enthalpies.", "The cohesive energy is relative to free atoms, and not to free molecules.", "An organic compound can lie far above the hull and still keep, since its bonds change only over high barriers.", "The groups are judged by their atoms' distances, and leave out bonds to metals.", "A label such as C1 counts that element's sites, in the structure's order.", "The formation energy is relative to graphite, H₂ molecules, O₂ molecules, N₂ molecules and Cl₂ molecules.", "Our list of phases has no other structure of this formula, so none was compared.", "In a crystal of molecules, the gap in r²SCAN+rVV10 was typically 35 to 45% narrower than by G₀W₀ in our tests."], "values": {"formation_energy_eV_per_atom": -0.141, "energy_above_hull_meV_per_atom": 431, "cohesive_energy_eV_per_atom": 4.8, "band_gap_eV": 2.05, "gap_is_direct": true, "least_direct_gap_eV": 2.05, "density_g_per_cm3": 1.75, "volume_Å3_per_atom": 10.25, "magnetic_order": "none", "covalent_groups_of_non_metals_per_formula_unit": {"C6H5ClN2O2": 1}, "dimensions_of_bonding": 0, "is_polar": false, "nearest_neighbours_Å": {"H–N": 1.01, "C–H": 1.08, "O–N": 1.24, "C–N": 1.33, "C–C": 1.37, "C–Cl": 1.73}, "neighbours": {"C1, C5 and C6": "1 H at 1.08 Å and 2 C at 1.37 to 1.42 Å (C–C–C 118 to 122°)", "C2 and C3": "1 N at 1.33 to 1.42 Å and 2 C at 1.41 to 1.43 Å", "C4": "2 C at 1.37 and 1.41 Å (123° apart) and 1 Cl at 1.73 Å", "H1, H4 and H5": "1 C at 1.08 Å", "H2": "1 N at 1.01 Å, facing 1 O at 1.94 Å (N–H···O 123°)", "H3": "1 N at 1.01 Å, facing 1 O at 2.06 Å (N–H···O 150°)", "O1 and O2": "1 N at 1.24 Å", "N1": "2 H at 1.01 Å (120° apart) and 1 C at 1.33 Å", "N2": "2 O at 1.24 Å (121° apart) and 1 C at 1.42 Å", "Cl": "1 C at 1.73 Å"}, "lowest_mixture_of_other_formulas": [{"formula": "NH4Cl", "space_group": "P-43m", "share_of_atoms": 0.375, "formation_energy_eV_per_atom": -0.706, "structure_is_from": "the Materials Project"}, {"formula": "C", "share_of_atoms": 0.281}, {"formula": "C3H3O3N3", "space_group": "C2/c", "share_of_atoms": 0.25, "formation_energy_eV_per_atom": -0.711, "structure_is_from": "the Materials Project"}, {"formula": "CO2", "space_group": "Pa-3", "share_of_atoms": 0.094, "formation_energy_eV_per_atom": -1.384, "structure_is_from": "the Materials Project"}], "energy_above_that_mixture_meV_per_atom": 431}, "measured": ["Measured at 295 K: a = 7.073 Å, b = 7.423 Å, c = 7.711 Å, α = 83.87°, β = 81.98° and γ = 62.24° (Ng, Acta Crystallographica E, 2005; COD 2206140). The relaxed volume is 7.4% smaller. In the measured cell, the relaxed fractional coordinates put every atom but H within 0.13 Å of its measured place, and every H within 0.24 Å. A measured place of H is often rough, above all where it was found with X-rays, which hardly see H and put it too near the atom that it is bonded to.", "Measured: volume 11.07 Å³/atom (295 K, diffraction)."], "structure": {"cell": {"a": 6.953, "b": 7.076, "c": 7.625, "alpha": 84.73, "beta": 82.07, "gamma": 62.03}, "sites": [["C", "2i", 0.073, 0.1831, 0.2081], ["C", "2i", 0.0908, 0.6995, 0.1298], ["C", "2i", 0.1239, 0.2643, 0.8948], ["C", "2i", 0.1385, 0.7808, 0.8158], ["C", "2i", 0.2008, 0.2057, 0.0624], ["C", "2i", 0.2188, 0.7252, 0.9773], ["H", "2i", 0.1331, 0.1376, 0.3368], ["H", "2i", 0.0959, 0.6137, 0.3923], ["H", "2i", 0.3257, 0.6359, 0.2904], ["H", "2i", 0.3648, 0.1784, 0.0748], ["H", "2i", 0.3816, 0.7004, 0.992], ["O", "2i", 0.2008, 0.3462, 0.6032], ["O", "2i", 0.4548, 0.2434, 0.778], ["N", "2i", 0.1776, 0.6446, 0.2835], ["N", "2i", 0.2661, 0.286, 0.7518], ["Cl", "2i", 0.3067, 0.8051, 0.6351]], "relaxed_in": "r²SCAN+rVV10", "before_relaxation": {"source": "a measured one from the Crystallography Open Database", "space_group": "P-1", "cell": {"a": 7.073, "b": 7.423, "c": 7.711, "alpha": 83.87, "beta": 81.98, "gamma": 62.24}, "sites": [["C", "2i", 0.066, 0.1797, 0.207], ["C", "2i", 0.0971, 0.6984, 0.1259], ["C", "2i", 0.1118, 0.2666, 0.8992], ["C", "2i", 0.1407, 0.7864, 0.8167], ["C", "2i", 0.1886, 0.2065, 0.064], ["C", "2i", 0.2202, 0.7283, 0.9758], ["H", "2i", 0.121, 0.136, 0.318], ["H", "2i", 0.122, 0.611, 0.369], ["H", "2i", 0.31, 0.627, 0.285], ["H", "2i", 0.33, 0.183, 0.073], ["H", "2i", 0.361, 0.704, 0.993], ["O", "2i", 0.1882, 0.3525, 0.6111], ["O", "2i", 0.4355, 0.2508, 0.7838], ["N", "2i", 0.1846, 0.6401, 0.2783], ["N", "2i", 0.2524, 0.2912, 0.7567], ["Cl", "2i", 0.3036, 0.8163, 0.6386]]}}, "notes_on_the_results": {"notes": ["DFT reaches this structure both by itself and after a learned potential has taken the relaxation's first steps. No distortion of lower symmetry was looked for, except any that an order of spins or orbitals brings, so the crystal may be unstable against one.", "Its volume ends 7% smaller than in the measured structure from which it began. The calculation leaves out thermal and zero-point expansion.", "The strongest bonds, judged by their lengths, form separate C₆H₅O₂N₂Cl groups, and the shortest contact between those is H–O at 2.06 Å. Between atoms other than H it is O–N at 2.98 Å.", "The relaxed crystal is itself among the listed phases, and the Materials Project or the COD lists a sample in its space group.", "No moments survive from a start with parallel spins.", "The band gap is direct, at a point near k = (0.21, 0.12, 0.13). The conduction bands are as low at a point near k = (0.29, 0.22, 0.17), to within 0.01 eV. Here k is in the reciprocal axes of the conventional cell."]}, "run_times": {"relaxation_and_ground_state": ["The learned potential PET-MAD, first guess at the structure, which DFT may not use (32 atoms): 25 s on 4 vCPUs (AMD EPYC).", "r²SCAN+rVV10 single point, 2 runs (32 atoms, 36 k-points, spin-polarised): 10 to 11 s each on 16 vCPUs (AMD EPYC).", "r²SCAN+rVV10 relaxation, 5 runs (32 atoms): from 8 s (48 k-points, 2 steps) to 19 s (36 k-points, 14 steps) on 16 vCPUs (AMD EPYC), summing to 73 s.", "r²SCAN+rVV10 single point with band energies, 3 runs (32 atoms, 48 k-points): from 6 s (bands at 15 k-points) to 14 s (bands at 140 k-points) on 16 vCPUs (AMD EPYC), summing to 29 s.", "Together these used 34 vCPU-minutes."]}}